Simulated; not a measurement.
{"formula": "MnNi3Al4", "space_group": "P4/mmm", "property": "relaxed structure and formation energy", "method": {"name": "r²SCAN", "program": "dft", "known_error": "On magnetic metals in our tests, it missed measured formation enthalpies by 0.08 eV per atom and volumes by 2% on average. Its competing phases and elements may have used any of our builds. Put on one zero, their energies agreed within 0.13 meV per atom in nine of ten, but about one magnetic run in fifty ended in another state."}, "notes": ["A learned potential took the relaxation's first steps, and DFT finished it. No distortion of lower symmetry was looked for, except any that an order of spins or orbitals brings, so the crystal may be unstable against one.", "The hull is built from a list of measured and predicted phases of these elements, in the same method. Most of those were relaxed by a learned potential and then loosely by DFT, which in a few left the potential's cell as it was.", "In our tests the cohesive energies of 22 transition metals missed by 0.4 eV per atom on average, and a compound carries its elements' errors in proportion.", "The states at the Fermi level are averaged over about 0.1 eV.", "A label such as Ni1 counts that element's sites, in the structure's order.", "The formation energy is relative to antiferromagnetic δ-Mn (lower in r²SCAN than its usual form), ferromagnetic fcc Ni and fcc Al.", "r²SCAN can give a metal moments that are too large, or that the real one lacks, and can choose the wrong order."], "caution": "Some of these results are doubtful; see the notes after them.", "structure": {"cell": {"a": 2.836, "c": 12.178}, "sites": [["Mn", "1a", 0, 0, 0], ["Ni", "1b", 0, 0, 0.5], ["Ni", "2g", 0, 0, 0.2621], ["Al", "2h", 0.5, 0.5, 0.1419], ["Al", "2h", 0.5, 0.5, 0.381]], "relaxed_in": "r²SCAN", "before_relaxation": {"source": "a guess, made by putting other elements into another crystal's structure, and relaxing or resizing it with learned potentials", "space_group": "P4/mmm", "cell": {"a": 2.835, "c": 12.194}, "sites": [["Mn", "1a", 0, 0, 0], ["Ni", "1b", 0, 0, 0.5], ["Ni", "2g", 0, 0, 0.2619], ["Al", "2h", 0.5, 0.5, 0.142], ["Al", "2h", 0.5, 0.5, 0.3808]]}}, "values": {"formation_energy_eV_per_atom": -0.581, "energy_above_hull_meV_per_atom": 7, "cohesive_energy_eV_per_atom": 4.53, "band_gap_eV": 0.0, "states_at_fermi_level_per_eV_per_atom": 0.43, "unenhanced_sommerfeld_coefficient_mJ_per_K2_per_mol_of_atoms": 1.01, "density_g_per_cm3": 5.75, "volume_Å3_per_atom": 12.24, "magnetic_order": "antiferromagnetic", "kind_of_order_is_decided_in_this_method": false, "net_moment_μB_per_formula_unit": 0.0, "dimensions_of_bonding": 3, "is_polar": false, "nearest_neighbours_Å": {"Ni–Al": 2.47, "Mn–Al": 2.65}, "neighbours": {"Mn": "8 Al at 2.65 Å and 4 Mn at 2.84 Å", "Ni1": "8 Al at 2.47 Å and 6 Ni (4 at 2.84 and 2 at 2.90 Å)", "Ni2": "8 Al (4 at 2.47 and 4 at 2.48 Å) and 5 Ni (4 at 2.84 and 1 at 2.90 Å)", "Al1": "4 Ni at 2.48 Å, 4 Mn at 2.65 Å and 5 Al (4 at 2.84 and 1 at 2.91 Å)", "Al2": "8 Ni at 2.47 Å and 6 Al (4 at 2.84, 1 at 2.90 and 1 at 2.91 Å)"}, "shortest_distances_of_other_pairs_Å": {"Mn–Ni": 3.19}, "lowest_mixture_of_other_formulas": [{"formula": "NiAl", "space_group": "Pm-3m", "share_of_atoms": 0.75, "formation_energy_eV_per_atom": -0.676, "structure_is_from": "the Materials Project"}, {"formula": "MnAl", "space_group": "P4/mmm", "share_of_atoms": 0.25, "formation_energy_eV_per_atom": -0.324, "structure_is_from": "the Materials Project"}], "energy_above_that_mixture_meV_per_atom": 7}, "notes_on_the_results": {"notes": ["Another structure of this formula, one from Alexandria in space group Pmmm, lies 40 meV per atom above the crystal.", "The relaxed crystal is itself among the listed phases, one built by analogy with a form of MnFe₃Al₄.", "The magnetic order is undecided, since the lowest states are too close to rank with confidence."]}, "run_times": {"relaxation_and_ground_state": ["The learned potential PET-OMat, first guess at the structure, which DFT may not use (8 atoms): 7 s on 4 vCPUs (AMD EPYC).", "r²SCAN single point, 8 runs (spin-polarised): from 8 s (8 atoms, 98 k-points) to 30 s (16 atoms, 256 k-points, light settings) on 4 vCPUs (AMD EPYC), summing to 2.2 min.", "r²SCAN single point, 8 runs (spin-polarised): from 11 s (16 atoms, 256 k-points, light settings) to 56 s (32 atoms, 288 k-points) on 16 vCPUs (AMD EPYC), summing to 3.4 min.", "r²SCAN relaxation, 5 runs (spin-polarised): from 12 s (8 atoms, 507 k-points, 7 steps) to 70 s (32 atoms, 288 k-points, 5 steps) on 16 vCPUs (AMD EPYC), summing to 2.3 min.", "r²SCAN single point (16 atoms, 256 k-points, spin-polarised, light settings): 51 s on 4 vCPUs (AMD EPYC).", "r²SCAN single point with band energies (16 atoms, 576 k-points, bands at 126 k-points, spin-polarised): 24 s on 16 vCPUs (AMD EPYC).", "Together these used 1.8 vCPU-hours."]}}